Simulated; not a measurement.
{"material": "P6₃/mmc GaS(0001) on I4/mmm KrF₂(101)", "family": "junctions of semiconductors and insulators", "design": {"substrate": "KrF2", "film": "GaS", "fit": 1}, "method": "One abrupt interface between two stoichiometric slabs in vacuum, at 0 K, with the film strained to the substrate. Indices are on the axes of each space group's standard setting. Each crystal was relaxed beforehand in r²SCAN+rVV10 in VASP. The learned potential PET-MAD ranked its faces and endings, and with D3 chose the arrangement, and but for magnetic metals and some other magnets set the film's thinning and inner displacements and each slab's far face, which DFT holds as they are. r²SCAN+rVV10 in our DFT code (PAW, 480 eV, dipole correction) relaxed up to 6 Å on each side of the interface, and the same atoms of each slab alone, for up to three pairs of endings. The values are those of the pair with the highest work of separation less the cost of its two cuts, which is the potential's less what the bare slabs gain in DFT. Band edges are those of the unstrained bulk crystals in HSE06, plus any spin–orbit shift from r²SCAN in VASP, lined up by the atoms' potentials in each slab's middle, and followed to the interface along any field there.", "check_against_measurements": {"summary": "The valence offsets were compared with published measurements on 103 pairs, whatever face was measured, and the conduction offsets on 40, many of them derived from measured gaps. They were 0.91 and 0.93 eV off (root mean square). Half of the valence offsets were within 0.38 eV, but 19 missed by over 1 eV, and the worst by 3.9 eV. Sorted afterwards, those with a face that is said to be made neutral by a partly filled plane, or with a warning of a field, did no better than predicting no change, and those with a gap of over 6 eV were about 1.2 eV off. The work and the dipole are unchecked. About a fifth of the library was added after this comparison: most of its magnets, ordered alloys and semimetals, every crystal of over 24 atoms, and those with Pr, Nd or a noble gas.", "properties": {"valence offset": {"bar": "missed, with a mean error in a change of 0.92 eV, against a bar of 0.35 and 1.76 for predicting no change", "least_change_taken_as_resolved": "0.95 eV"}, "conduction offset": {"bar": "missed, with a mean error in a change of 0.70 eV, against a bar of 0.35 and 1.42 for predicting no change", "least_change_taken_as_resolved": "0.95 eV"}}}, "known_limit": "Our DFT code often warns that a k-mesh, which is shifted off Γ, lacks the crystal's symmetry. For 107 bulk crystals with that warning, the HSE06 gaps were within 0.1 eV of VASP's. Its effect on the slabs is untested.", "warnings": ["Nothing tests how far the two crystals would react in time, or whether this interface could be grown. Other faces, endings or oxygen contents can give very different values."], "caution": "Some of these results are doubtful; see the notes after them.", "substrate": {"formula": "KrF2", "space_group": "I4/mmm", "lattice_lengths_A": [4.014, 4.014, 6.481], "face": "(101)", "cells_in_the_ending": 1, "outer_planes_before_relaxing": "F, Kr at 1.0 Å, F at 2.0 Å", "on_the_relaxed_bare_face": "each element's outermost atom lies at a depth of 0.0 Å for F and 1.0 Å for Kr", "hse06_gap_eV": 4.64, "r2scan_rvv10_gap_without_spin_orbit_coupling_eV": 3.28, "spin_orbit_coupling_included": true, "bare_ionisation_energy_eV": 10.01, "bare_electron_affinity_eV": 5.37}, "film": {"formula": "GaS", "space_group": "P6_3/mmc", "lattice_lengths_A": [3.578, 3.578, 15.471], "face": "(0001)", "cells_in_the_ending": 1, "outer_planes_before_relaxing": "S, Ga at 1.1 Å", "on_the_relaxed_bare_face": "each element's outermost atom lies at a depth of 0.0 Å for S and 1.1 Å for Ga", "note": "The lattice lengths are the unstrained crystal's, and the bare levels the strained film's.", "hse06_gap_eV": 2.28, "r2scan_rvv10_gap_without_spin_orbit_coupling_eV": 1.82, "spin_orbit_coupling_included": true, "bare_ionisation_energy_eV": 6.04, "bare_electron_affinity_eV": 3.76}, "fit": "10 cells of GaS(0001) on 7 of KrF₂(101), with [11-20] along [1-3-1], in 107.1 Å² and 246 atoms; the film is strained by +0.6% and −4.0% in the plane and +1.2% along its normal", "values": {"valence_offset_eV": 3.78, "conduction_offset_eV": 1.42, "work_of_separation_J_per_m2": 0.18, "shortest_distance_across_A": 2.96, "interface_dipole_eV": -0.19, "alignment": "staggered (type II), with the lower conduction edge in KrF₂ and the higher valence edge in GaS"}, "standard_errors": {"valence_offset_eV": 0.2, "conduction_offset_eV": 0.2, "interface_dipole_eV": 0.2}, "definitions": {"valence_offset_eV": "The film's valence edge less the substrate's.", "conduction_offset_eV": "The film's conduction edge less the substrate's.", "work_of_separation_J_per_m2": "The energy to part the interface into two relaxed slabs, with the film still strained.", "shortest_distance_across_A": "The shortest distance between an atom of the substrate and one of the film.", "interface_dipole_eV": "How far joining raises the film's levels against the substrate's, from where a common vacuum level puts them.", "standard_errors": "Rough allowances for tied endings, a field in a slab, charge in r²SCAN's bands or a semimetal's gap on the k-mesh. They aren't statistical, and leave out the method's own error."}, "search": ["the learned potential PET-MAD, with D3's dispersion, relaxed 32 placings, and has a work of separation of 0.36 J/m² for this one", "KrF₂ ends, before relaxing and in one cell of its face, in F, Kr at 1.0 Å, F at 2.0 Å", "GaS ends, before relaxing and in one cell of its face, in S, Ga at 1.1 Å"], "other_endings": [], "bonding": "shortest distance across 2.96 Å (S–F, the film's atom first); contacts within 1.17 times their covalent radii and 0.7 Å of both atoms' shortest: none", "structure": {"cell_A": [[6.021, 3.812, 0.0], [-10.035, 11.435, 0.0], [0.0, 0.0, 57.6]], "symbols": "F Kr F F Kr F F Kr F F Kr F F Kr F F Kr F F Kr F F Kr F F Kr F F Kr F F Kr F F Kr F F Kr F F Kr F F Kr F F Kr F F Kr F F Kr F F Kr F F Kr F F Kr F F Kr F F Kr F F Kr F F Kr F F Kr F F Kr F F Kr F F Kr F F Kr F F Kr F F Kr F F Kr F F Kr F F Kr F F Kr F F Kr F F Kr F F Kr F F Kr F F Kr F F Kr F S Ga Ga S S Ga Ga S S Ga Ga S S Ga Ga S S Ga Ga S S Ga Ga S S Ga Ga S S Ga Ga S S Ga Ga S S Ga Ga S S Ga Ga S S Ga Ga S S Ga Ga S S Ga Ga S S Ga Ga S S Ga Ga S S Ga Ga S S Ga Ga S S Ga Ga S S Ga Ga S S Ga Ga S S Ga Ga S S Ga Ga S S Ga Ga S S Ga Ga S S Ga Ga S S Ga Ga S S Ga Ga S S Ga Ga S S Ga Ga S", "substrate_atoms": 126, "positions_from_the_learned_potential_A": [[-4.03, 13.48, 7.18], [-4.03, 11.95, 8.31], [-8.04, 10.4, 9.43], [-2.02, 12.01, 10.97], [-4.02, 14.3, 12.11], [-4.01, 12.79, 13.27], [-8.03, 10.54, 14.66], [-2.01, 12.72, 15.67], [-4.01, 14.9, 16.68], [-4.01, 12.65, 18.08], [-8.03, 11.02, 19.08], [-8.03, 9.39, 20.09], [-4.01, 14.76, 21.49], [-4.02, 13.27, 22.67], [-4.02, 11.78, 23.87], [-7.84, 9.48, 25.28], [-6.0, 11.77, 26.47], [-3.83, 13.93, 27.29], [-2.02, 9.67, 7.18], [-2.02, 8.13, 8.31], [-0.01, 10.4, 9.43], [-0.01, 8.2, 10.97], [-2.01, 10.49, 12.11], [-2.01, 8.98, 13.27], [-0.0, 10.54, 14.66], [-0.0, 8.91, 15.67], [-2.01, 11.09, 16.68], [-2.01, 8.84, 18.08], [-6.02, 7.21, 19.08], [0.0, 9.39, 20.09], [-2.01, 10.95, 21.49], [-2.03, 9.44, 22.64], [-2.05, 7.91, 23.81], [-0.1, 9.52, 25.22], [-3.99, 7.93, 26.32], [-1.98, 10.24, 27.62], [-6.04, 9.67, 7.18], [-6.04, 8.13, 8.31], [-4.03, 10.4, 9.43], [-4.02, 8.2, 10.97], [-6.03, 10.49, 12.11], [-6.02, 8.98, 13.27], [-4.01, 10.54, 14.66], [-4.01, 8.91, 15.67], [-6.02, 11.09, 16.68], [-6.02, 8.84, 18.08], [-4.01, 11.02, 19.08], [-4.01, 9.39, 20.09], [-6.02, 10.95, 21.49], [-5.97, 9.43, 22.63], [-5.91, 7.91, 23.79], [-3.95, 9.58, 25.37], [-1.9, 11.76, 26.41], [-5.92, 10.2, 27.61], [-0.02, 5.86, 7.18], [-0.02, 4.32, 8.31], [1.99, 6.59, 9.43], [2.0, 4.39, 10.97], [-0.01, 6.68, 12.11], [0.0, 5.16, 13.27], [2.01, 6.72, 14.66], [2.01, 5.1, 15.67], [0.0, 7.28, 16.68], [-0.0, 5.03, 18.08], [2.01, 7.21, 19.08], [2.01, 5.58, 20.09], [-0.0, 7.14, 21.49], [0.01, 5.64, 22.65], [0.03, 4.12, 23.83], [2.09, 5.67, 25.35], [-1.95, 4.11, 26.43], [0.22, 6.47, 27.53], [-4.03, 5.86, 7.18], [1.99, 8.13, 8.31], [-2.02, 6.59, 9.43], [-2.02, 4.39, 10.97], [-4.02, 6.68, 12.11], [-4.01, 5.16, 13.27], [-2.01, 6.72, 14.66], [-2.01, 5.1, 15.67], [-4.01, 7.28, 16.68], [-4.01, 5.03, 18.08], [-2.01, 7.21, 19.08], [-2.01, 5.58, 20.09], [-4.01, 7.14, 21.49], [-3.98, 5.64, 22.65], [2.07, 7.93, 23.84], [-1.9, 5.68, 25.37], [0.05, 7.99, 26.33], [-4.03, 6.27, 27.31], [1.99, 2.05, 7.18], [-8.04, 11.95, 8.31], [4.0, 2.77, 9.43], [-6.03, 12.01, 10.97], [2.0, 2.87, 12.11], [2.01, 1.35, 13.27], [4.01, 2.91, 14.66], [-6.02, 12.72, 15.67], [2.01, 3.47, 16.68], [-8.03, 12.65, 18.08], [4.01, 3.4, 19.08], [-6.02, 13.2, 20.09], [2.01, 3.33, 21.49], [2.03, 1.81, 22.63], [-7.98, 11.72, 23.8], [-6.07, 13.34, 25.39], [0.07, 0.31, 26.24], [1.83, 2.53, 27.57], [4.0, 5.86, 7.18], [4.0, 4.32, 8.31], [-0.01, 2.77, 9.43], [-0.01, 0.58, 10.97], [-2.01, 2.87, 12.11], [4.01, 5.16, 13.27], [-0.0, 2.91, 14.66], [-0.0, 1.28, 15.67], [-2.01, 3.47, 16.68], [4.01, 5.03, 18.08], [-0.0, 3.4, 19.08], [0.0, 1.77, 20.09], [-2.01, 3.33, 21.49], [4.01, 5.63, 22.64], [4.02, 4.1, 23.8], [-0.02, 1.93, 25.26], [1.97, 4.11, 26.42], [-2.0, 2.52, 27.55], [2.66, 4.05, 50.42], [3.62, 5.83, 49.31], [3.62, 5.83, 46.87], [2.65, 4.05, 45.77], [3.62, 5.84, 42.58], [2.66, 4.06, 41.47], [2.65, 4.05, 39.04], [3.62, 5.83, 37.93], [2.63, 4.05, 34.76], [3.6, 5.83, 33.64], [3.61, 5.85, 31.2], [2.64, 4.07, 30.13], [-7.18, 12.05, 50.42], [-6.21, 13.83, 49.31], [-6.22, 13.83, 46.87], [-7.18, 12.05, 45.77], [-6.21, 13.85, 42.58], [-7.18, 12.07, 41.47], [-7.18, 12.06, 39.04], [-6.22, 13.84, 37.93], [-7.2, 12.05, 34.76], [-6.24, 13.83, 33.65], [3.78, 2.4, 31.21], [-7.22, 12.07, 30.1], [-0.35, 2.14, 50.42], [0.61, 3.92, 49.31], [0.61, 3.92, 46.87], [-0.36, 2.14, 45.77], [0.61, 3.94, 42.58], [-0.35, 2.16, 41.47], [-0.36, 2.15, 39.04], [0.61, 3.93, 37.93], [-0.38, 2.14, 34.76], [0.59, 3.92, 33.65], [0.59, 3.91, 31.2], [-0.37, 2.14, 30.1], [-4.17, 13.96, 50.42], [-9.22, 11.93, 49.31], [-9.23, 11.93, 46.87], [-4.17, 13.96, 45.77], [-9.22, 11.94, 42.58], [-4.17, 13.98, 41.47], [-4.17, 13.96, 39.04], [-9.23, 11.93, 37.93], [-4.19, 13.96, 34.76], [-9.24, 11.93, 33.65], [0.78, 0.5, 31.21], [-4.21, 13.96, 30.16], [-3.97, 10.53, 50.42], [-3.0, 12.31, 49.31], [-3.0, 12.31, 46.87], [-3.97, 10.53, 45.77], [-3.0, 12.32, 42.58], [-3.97, 10.54, 41.47], [-3.97, 10.53, 39.04], [-3.01, 12.31, 37.93], [-3.99, 10.53, 34.76], [-3.02, 12.31, 33.65], [-3.03, 12.3, 31.21], [-4.0, 10.53, 30.1], [-3.77, 7.1, 50.42], [-2.8, 8.88, 49.31], [-2.8, 8.88, 46.87], [-3.77, 7.1, 45.77], [-2.8, 8.89, 42.58], [-3.77, 7.11, 41.47], [-3.77, 7.1, 39.04], [-2.8, 8.88, 37.93], [-3.79, 7.1, 34.76], [-2.82, 8.88, 33.65], [-2.82, 8.9, 31.21], [-3.79, 7.12, 30.15], [-6.98, 8.62, 50.42], [-6.01, 10.4, 49.31], [-6.02, 10.4, 46.87], [-6.98, 8.62, 45.77], [-6.01, 10.42, 42.58], [-6.98, 8.64, 41.47], [-6.98, 8.63, 39.04], [-6.02, 10.41, 37.93], [-7.0, 8.62, 34.76], [-6.03, 10.4, 33.64], [-6.05, 10.41, 31.19], [-7.01, 8.62, 30.11], [-0.76, 9.0, 50.42], [-5.81, 6.97, 49.31], [-5.81, 6.97, 46.87], [-0.76, 9.0, 45.77], [-5.81, 6.99, 42.58], [-0.76, 9.02, 41.47], [-0.76, 9.01, 39.04], [-5.82, 6.98, 37.93], [-0.78, 9.0, 34.76], [-5.84, 6.97, 33.65], [-5.84, 6.97, 31.2], [-0.78, 9.0, 30.12], [-0.55, 5.57, 50.42], [0.41, 7.35, 49.31], [0.41, 7.35, 46.87], [-0.56, 5.57, 45.77], [0.41, 7.37, 42.58], [-0.56, 5.59, 41.47], [-0.56, 5.58, 39.04], [0.41, 7.36, 37.93], [-0.58, 5.57, 34.76], [0.39, 7.35, 33.65], [0.38, 7.34, 31.2], [-0.6, 5.56, 30.14], [2.46, 7.48, 50.42], [-2.6, 5.45, 49.31], [-2.6, 5.45, 46.87], [2.45, 7.48, 45.77], [-2.6, 5.46, 42.58], [2.46, 7.5, 41.47], [2.45, 7.48, 39.04], [-2.6, 5.45, 37.93], [2.43, 7.48, 34.76], [-2.62, 5.44, 33.65], [-2.64, 5.44, 31.22], [2.42, 7.49, 30.11]], "relaxed_positions_A": [[-4.03, 13.48, 7.18], [-4.03, 11.95, 8.31], [-8.04, 10.4, 9.43], [-2.02, 12.01, 10.97], [-4.02, 14.3, 12.11], [-4.01, 12.79, 13.27], [-8.03, 10.54, 14.66], [-2.01, 12.72, 15.67], [-4.01, 14.9, 16.68], [-4.01, 12.65, 18.08], [-8.03, 11.02, 19.08], [-8.03, 9.39, 20.09], [-4.01, 14.76, 21.49], [-4.02, 13.17, 22.52], [-4.03, 11.57, 23.56], [-7.98, 9.3, 24.94], [-6.07, 11.54, 26.05], [-3.99, 13.65, 26.84], [-2.02, 9.67, 7.18], [-2.02, 8.13, 8.31], [-0.01, 10.4, 9.43], [-0.01, 8.2, 10.97], [-2.01, 10.49, 12.11], [-2.01, 8.98, 13.27], [0.0, 10.54, 14.66], [0.0, 8.91, 15.67], [-2.01, 11.09, 16.68], [-2.01, 8.84, 18.08], [-6.02, 7.21, 19.08], [0.0, 9.39, 20.09], [-2.01, 10.95, 21.49], [-2.02, 9.35, 22.52], [-2.04, 7.75, 23.55], [-0.04, 9.34, 24.91], [-4.04, 7.69, 26.0], [-1.97, 9.96, 27.08], [-6.04, 9.67, 7.18], [-6.04, 8.13, 8.31], [-4.03, 10.4, 9.43], [-4.02, 8.2, 10.97], [-6.03, 10.49, 12.11], [-6.02, 8.98, 13.27], [-4.01, 10.54, 14.66], [-4.01, 8.91, 15.67], [-6.02, 11.09, 16.68], [-6.02, 8.84, 18.08], [-4.01, 11.02, 19.08], [-4.01, 9.39, 20.09], [-6.02, 10.95, 21.49], [-6.01, 9.35, 22.52], [-6.0, 7.75, 23.54], [-4.02, 9.34, 25.05], [-1.98, 11.53, 26.0], [-6.08, 9.98, 27.13], [-0.02, 5.86, 7.18], [-0.02, 4.32, 8.31], [1.99, 6.59, 9.43], [2.0, 4.39, 10.97], [-0.01, 6.68, 12.11], [0.0, 5.16, 13.27], [2.01, 6.72, 14.66], [2.01, 5.1, 15.67], [0.0, 7.28, 16.68], [0.0, 5.03, 18.08], [2.01, 7.21, 19.08], [2.01, 5.58, 20.09], [0.0, 7.14, 21.49], [-0.0, 5.54, 22.52], [-0.0, 3.94, 23.55], [2.01, 5.5, 24.99], [-2.03, 3.89, 26.04], [0.04, 6.16, 27.01], [-4.03, 5.86, 7.18], [1.99, 8.13, 8.31], [-2.02, 6.59, 9.43], [-2.02, 4.39, 10.97], [-4.02, 6.68, 12.11], [-4.01, 5.16, 13.27], [-2.01, 6.72, 14.66], [-2.01, 5.1, 15.67], [-4.01, 7.28, 16.68], [-4.01, 5.03, 18.08], [-2.01, 7.21, 19.08], [-2.01, 5.58, 20.09], [-4.01, 7.14, 21.49], [-4.01, 5.54, 22.52], [2.02, 7.75, 23.55], [-2.0, 5.5, 25.01], [-0.0, 7.74, 25.95], [-4.06, 6.03, 26.93], [1.99, 2.05, 7.18], [-8.04, 11.95, 8.31], [4.0, 2.77, 9.43], [-6.03, 12.01, 10.97], [2.0, 2.87, 12.11], [2.01, 1.35, 13.27], [4.01, 2.91, 14.66], [-6.02, 12.72, 15.67], [2.01, 3.47, 16.68], [-8.03, 12.65, 18.08], [4.01, 3.4, 19.08], [-6.02, 13.2, 20.09], [2.01, 3.33, 21.49], [2.0, 1.73, 22.52], [-8.05, 11.56, 23.54], [-6.08, 13.13, 24.98], [-0.0, 0.07, 25.93], [1.97, 2.32, 27.1], [4.0, 5.86, 7.18], [4.0, 4.32, 8.31], [-0.01, 2.77, 9.43], [-0.01, 0.58, 10.97], [-2.01, 2.87, 12.11], [4.01, 5.16, 13.27], [0.0, 2.91, 14.66], [0.0, 1.28, 15.67], [-2.01, 3.47, 16.68], [4.01, 5.03, 18.08], [0.0, 3.4, 19.08], [0.0, 1.77, 20.09], [-2.01, 3.33, 21.49], [4.01, 5.54, 22.52], [4.01, 3.94, 23.55], [-0.02, 1.73, 25.0], [1.99, 3.9, 26.04], [-2.06, 2.29, 27.07], [2.66, 4.05, 50.12], [3.62, 5.83, 49.01], [3.62, 5.83, 46.57], [2.65, 4.05, 45.48], [3.62, 5.84, 42.28], [2.66, 4.06, 41.17], [2.65, 4.05, 38.74], [3.62, 5.83, 37.63], [2.63, 4.05, 34.46], [3.6, 5.83, 33.35], [3.61, 5.83, 30.91], [2.64, 4.06, 29.82], [-7.18, 12.05, 50.12], [-6.21, 13.83, 49.01], [-6.22, 13.83, 46.57], [-7.18, 12.05, 45.48], [-6.21, 13.85, 42.28], [-7.18, 12.07, 41.17], [-7.18, 12.06, 38.74], [-6.22, 13.84, 37.63], [-7.2, 12.05, 34.46], [-6.24, 13.83, 33.36], [3.79, 2.4, 30.92], [-7.2, 12.05, 29.81], [-0.35, 2.14, 50.12], [0.61, 3.92, 49.01], [0.61, 3.92, 46.57], [-0.36, 2.14, 45.48], [0.61, 3.94, 42.28], [-0.35, 2.16, 41.17], [-0.36, 2.15, 38.74], [0.61, 3.93, 37.63], [-0.38, 2.14, 34.46], [0.59, 3.92, 33.36], [0.6, 3.91, 30.93], [-0.37, 2.14, 29.81], [-4.17, 13.96, 50.12], [-9.22, 11.93, 49.01], [-9.23, 11.93, 46.57], [-4.17, 13.96, 45.48], [-9.22, 11.94, 42.28], [-4.17, 13.98, 41.17], [-4.17, 13.96, 38.74], [-9.23, 11.93, 37.63], [-4.19, 13.96, 34.46], [-9.24, 11.93, 33.36], [0.8, 0.5, 30.93], [-4.19, 13.96, 29.85], [-3.97, 10.53, 50.12], [-3.0, 12.31, 49.01], [-3.0, 12.31, 46.57], [-3.97, 10.53, 45.48], [-3.0, 12.32, 42.28], [-3.97, 10.54, 41.17], [-3.97, 10.53, 38.74], [-3.01, 12.31, 37.63], [-3.99, 10.53, 34.46], [-3.02, 12.31, 33.36], [-3.02, 12.3, 30.93], [-3.99, 10.53, 29.81], [-3.77, 7.1, 50.12], [-2.8, 8.88, 49.01], [-2.8, 8.88, 46.57], [-3.77, 7.1, 45.48], [-2.8, 8.89, 42.28], [-3.77, 7.11, 41.17], [-3.77, 7.1, 38.74], [-2.8, 8.88, 37.63], [-3.79, 7.1, 34.46], [-2.82, 8.88, 33.36], [-2.82, 8.89, 30.92], [-3.78, 7.11, 29.83], [-6.98, 8.62, 50.12], [-6.01, 10.4, 49.01], [-6.01, 10.4, 46.57], [-6.98, 8.62, 45.48], [-6.01, 10.42, 42.28], [-6.98, 8.64, 41.17], [-6.98, 8.63, 38.74], [-6.02, 10.41, 37.63], [-7.0, 8.62, 34.46], [-6.03, 10.4, 33.35], [-6.03, 10.4, 30.91], [-7.0, 8.62, 29.81], [-0.75, 9.0, 50.12], [-5.81, 6.97, 49.01], [-5.81, 6.97, 46.57], [-0.76, 9.0, 45.48], [-5.81, 6.99, 42.28], [-0.76, 9.02, 41.17], [-0.76, 9.01, 38.74], [-5.81, 6.98, 37.63], [-0.78, 9.0, 34.46], [-5.83, 6.97, 33.36], [-5.83, 6.97, 30.92], [-0.77, 9.0, 29.82], [-0.55, 5.57, 50.12], [0.41, 7.35, 49.01], [0.41, 7.35, 46.57], [-0.56, 5.57, 45.48], [0.41, 7.37, 42.28], [-0.55, 5.59, 41.17], [-0.56, 5.58, 38.74], [0.41, 7.36, 37.63], [-0.58, 5.57, 34.46], [0.39, 7.35, 33.36], [0.39, 7.35, 30.92], [-0.58, 5.56, 29.84], [2.46, 7.48, 50.12], [-2.6, 5.45, 49.01], [-2.6, 5.45, 46.57], [2.45, 7.48, 45.48], [-2.6, 5.46, 42.28], [2.46, 7.5, 41.17], [2.45, 7.48, 38.74], [-2.6, 5.45, 37.63], [2.43, 7.48, 34.46], [-2.62, 5.44, 33.36], [-2.63, 5.44, 30.93], [2.43, 7.48, 29.81]], "largest_force_eV_per_A": 0.032}, "notes_on_the_results": {"warnings": ["In r²SCAN's narrower gaps the two crystals' bands overlap, so charge that passes between them may make the offsets too small.", "KrF₂ relaxed to a volume 8% under that of the measured structure from which it started."]}, "run_times": ["structure search with the learned potential PET-MAD and D3 (246 atoms): 735 s on 16 vCPUs (AMD EPYC).", "r²SCAN+rVV10 potentials and edges of a bulk crystal in our DFT code, 2 runs (3 to 8 atoms): 4 to 5 s each on 16 vCPUs (AMD EPYC).", "HSE06 band edges of a bulk crystal in our DFT code, 2 runs (3 to 8 atoms): 5 s each on 16 vCPUs (AMD EPYC).", "r²SCAN+rVV10 relaxation of a slab in our DFT code, 4 runs (120 to 246 atoms): 52 to 2,057 s each on 16 vCPUs (AMD EPYC, Intel Xeon).", "r²SCAN+rVV10 single point of a slab in our DFT code (246 atoms): 372 s on 60 vCPUs (AMD EPYC).", "r²SCAN+rVV10 single point of a slab in our DFT code, 2 runs (120 to 126 atoms): 56 to 89 s each on 16 vCPUs (AMD EPYC, Intel Xeon)."]}